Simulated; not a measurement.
{"formula": "Li3AmSb2", "space_group": "P-3m1", "property": "altermagnetism and spin splitting", "method": {"name": "r²SCAN", "program": "dft", "known_error": "Its classing of a given order agreed with a second analysis for all 137 antiferromagnets in our tests, so it is as sure as the calculated order and structure."}, "notes": ["These values belong to the calculated collinear order, which may well not be the real one, and another order would have others.", "The values leave out spin–orbit coupling.", "The remaining notes are on the crystal's structure and ground state.", "Nearly all the compounds of Am from which the hull is built are copies of like elements' compounds, so a missing competing phase is likelier than usual.", "A partly filled 5f shell has several states in r²SCAN, and a calculation can end in one that is up to 0.1 eV per atom above the lowest, with another gap and another ranking of the magnetic orders. In our tests, r²SCAN's volumes for metals with moments on americium ran from 4 to 15% too large. In our tests against measurement, r²SCAN bound trivalent americium too weakly, by about 0.8 eV for each Am atom, and tetravalent by 0.4. So it can make americium divalent where it really isn't.", "The moments on americium are the spins alone, without the orbital moment. In trivalent americium, the usual kind, the orbital moment cancels the spin, so americium may really have no moment.", "DFT can miss strong correlation in the 5f bands of americium, so the real states at the Fermi level may be quite different.", "r²SCAN can give a metal moments that are too large, or that the real one lacks, and can choose the wrong order."], "values": {"is_altermagnet": false, "largest_spin_moment_within_a_sphere_μB": 6.4}, "structure": {"cell": {"a": 4.606, "c": 7.29}, "sites": [["Li", "1a", 0, 0, 0], ["Li", "2d", "1/3", "2/3", 0.147], ["Am", "1b", 0, 0, 0.5], ["Sb", "2d", "1/3", "2/3", 0.7527]], "relaxed_in": "r²SCAN", "starting_structure": "a guess, made by putting other elements into another crystal's structure, with its cell estimated from like compounds, by learned potentials and a fit to DFT's volumes"}, "ground_state": {"method": "r²SCAN", "program": "dft", "energy_above_hull_meV_per_atom": 1, "magnetic_order": "antiferromagnetic"}, "notes_on_the_results": {"notes": ["In the calculated order, spins are parallel out to 4.61 Å, and opposed in all of the Am–Am pairs at 7.29 Å and in none at 7.98 Å. The real crystal's pattern can be another.", "It isn't an altermagnet, since a translation takes one spin's atoms to the other's, which makes the two spins' bands the same at every k-point. None of the orders that were searched is one."]}}